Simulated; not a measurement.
{"fragment": "SiF", "formula": "SiF", "face": "CoSi₂(110)", "about": "Part of a network of reactions for the thermal atomic layer deposition of CoSi2 on itself. The slab was cut from the crystal at rev-vdW-DF2's lattice (a = 5.349 Å), and is 7.6 Å thick, with its lowest 60% of atoms held and Co and Si outermost. In rev-vdW-DF2 its surface energy is 16% above that of the lowest face that was tried, (111), at chemical potentials midway between those of the film's equilibria with its two neighbouring solids. In rev-vdW-DF2's tests of this slab with Cl, CO and an adatom, a finer k-mesh than the energies' moved an energy of adsorption by up to 0.03 eV (1.8%), a wider cell (where the site was the same) by 0.02 eV (1.3%), and more held layers by 0.03 eV (1.8%), where the percentages are of those energies' mean size.", "method": "Plane-wave PAW DFT. rev-vdW-DF2 made the structures and vibrations, from starts that learned potentials proposed, and r²SCAN+rVV10, optB88-vdW and RPBE are single points on those structures. optB88-vdW is close kin to rev-vdW-DF2, so their agreement shows little, and RPBE has no dispersion, so it binds large fragments too weakly. A star marks what is adsorbed. Each fragment is alone in its cell on a clean face, where a film that grows is crowded and rough. Energies are electronic, with no zero-point energy unless they say so. The slab is Co30Si60, with its lowest 54 atoms held, in a cell of 1.21 nm² by 25 Å, with a dipole correction. Its k-mesh is 2×2 shifted for structures and 3×3 shifted for energies, which are extrapolated from a Gaussian smearing of 0.2 eV. Each energy had a search for lower electronic states. rev-vdW-DF2's also tested for a magnet, and the other methods have spin only where it found one. Free molecules and solids were relaxed in rev-vdW-DF2 too, in cells and meshes of their own, and each method has one cutoff for them and the slab. Atoms count as bonded within 1.22 times the sum of their covalent radii plus 0.1 Å, and hollows of different stacking aren't told apart. Wavenumbers are with the slab held still, so by the reduced mass the stretch of a bond to one of its atoms is too low, by up to about half where that atom is much the lighter.", "search": "The learned potential PET-MAD relaxed 40 starts, which were made by docking it at random sites. It then tried 16 changes to the lowest. Another learned potential relaxed 48 more starts. DFT relaxed 2 of the proposed structures.", "known_errors": ["Against 9 binding energies of H, O and small molecules on Ru, Rh and Ir, derived from measurements, the mean absolute error was 0.33 eV (29% of the mean size) in rev-vdW-DF2, 0.49 (43%) in r²SCAN+rVV10, 0.33 (29%) in optB88-vdW and 0.29 (25%) in RPBE. In rev-vdW-DF2, all of them were too strong. RPBE's error is mostly that of NH₃ and two alkanes, which it binds too weakly or not at all. In rev-vdW-DF2, 7 differences between them of over 0.2 eV (0.61 on average) were 25% off, and 100% had the right sign. So rev-vdW-DF2 missed our pass mark (0.2 eV and 25%, with differences under 50% off and 85% right in sign). Trends between faces are barely tested. No measured case had a halogen, a precursor or a large ligand, or was on Mo or a compound.", "A random 75 early fragments were searched again, about three times as hard and from another seed. In rev-vdW-DF2 that found a state over 0.1 eV lower (3% of a mean formation energy) in 6 of them, by at most 0.8 eV. The larger ones among them had had about 50 to 65 starts on PET-MAD, where later ones have 112."], "first_starts_that_became_something_else_on_PET-MAD": {"F* + Si*": 5}, "formation_energy_eV": {"reaction": "HF(g) + SiH4(g) → SiF* + 2.5 H2(g)", "rev-vdW-DF2": -1.99, "r²SCAN+rVV10": -2.27, "optB88-vdW": -1.84, "RPBE": -1.65, "range": "0.62 eV, 32% of their mean size (0.43 eV without RPBE)", "signs": "agree"}, "in_rev-vdW-DF2": {"bonded": "Si to 2 Co and 4 Si", "bonds_to_the_slab_Å": {"Si2–Co(s)": [2.53, 2.53], "Si2–Si(s)": [2.59, 2.6, 2.6, 2.6]}, "own_bonds_Å": {"F1–Si2": 1.62}, "bader_charge_e": 0.07, "bader_charges_e": {"F1": -0.86, "Si2": 0.93}, "work_function_eV": {"clean": 5.09, "with_it": 5.21}, "d_band_centre_of_the_bonded_atoms_when_clean_eV": -1.17, "largest_move_of_a_slab_atom_Å": 0.37, "wavenumbers_cm-1": "115 117 191 213 234 819", "poses_and_their_eV_above_it_on_the_structures_mesh": [["Si to 2 Co and 4 Si", 0.0], ["Si to 2 Co and 2 Si", 0.52]], "structure_Å": "F1 0.00 0.00 2.70; Si2 0.00 0.00 1.09; Co(s) 2.18 0.76 0.06; Co(s) -2.18 -0.76 0.06; Si(s) -1.82 1.52 0.04; Si(s) -0.48 -2.33 0.03; Si(s) 0.48 2.33 0.03; Si(s) 1.82 -1.52 0.04"}, "run_times": ["a search for a fragment's poses with the learned potential PET-MAD (92 atoms): 371 s on 16 vCPUs (Intel Xeon).", "relaxations with a learned potential, and not DFT (92 atoms): 7 s on one shared H100.", "rev-vdW-DF2 relaxation of a slab, 3 runs (90 to 92 atoms): 25 to 133 s each on 16 vCPUs (AMD EPYC).", "rev-vdW-DF2 single point on a slab, with a search for lower electronic states, 3 runs (90 to 92 atoms): 59 to 470 s each on 16 vCPUs (AMD EPYC, Intel Xeon).", "r²SCAN+rVV10 single point on a slab, with a search for lower electronic states, 2 runs (90 to 92 atoms): 132 to 730 s each on 16 vCPUs (AMD EPYC, Intel Xeon).", "optB88-vdW single point on a slab, with a search for lower electronic states, 2 runs (90 to 92 atoms): 113 to 154 s each on 16 vCPUs (Intel Xeon).", "RPBE single point on a slab, with a search for lower electronic states, 2 runs (90 to 92 atoms): 38 to 67 s each on 16 vCPUs (AMD EPYC, Intel Xeon).", "rev-vdW-DF2 force constants of an adsorbate by finite differences in the DFT code (92 atoms): 164 s on 16 vCPUs (AMD EPYC)."]}